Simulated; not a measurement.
{"formula": "Y2Cu4ZnGe3", "space_group": "P-4m2", "property": "Bader charges", "method": {"name": "r²SCAN, with Bader's analysis of the density", "program": "our DFT code", "known_error": "In our tests on over 100 crystals, our DFT code's and VASP's mean charges of an element differed by 0.01 e in the median, and by about 0.3 e at most, in perchlorates, where our DFT code's match a calculation with all the electrons."}, "notes": ["Sites are numbered by element in the order of the structure's list, and are given only where an element's atoms differ by 0.05 e or more.", "A Bader charge is not an oxidation state: in a salt it's usually smaller, and in an alloy it also counts how the atoms share the space.", "Our own script averages the atoms' charges, and gives any maximum of the density on a bond between two like atoms of a non-metal or metalloid to those atoms.", "Electrons between the atoms, as in an electride, count as an atom's unless the density has a maximum there."], "structure": {"cell": {"a": 4.028, "c": 10.188}, "sites": [["Y", "2g", 0, 0.5, 0.245], ["Cu", "1a", 0, 0, 0], ["Cu", "1b", 0.5, 0.5, 0], ["Cu", "2g", 0, 0.5, 0.6353], ["Zn", "1c", 0.5, 0.5, 0.5], ["Ge", "1d", 0, 0, 0.5], ["Ge", "2g", 0, 0.5, 0.8651]], "relaxed_in": "r²SCAN", "starting_structure": "a calculated one from the Alexandria database"}, "values": {"mean_charges_e": {"Y": 1.73, "Cu": -0.38, "Zn": -0.01, "Ge": -0.65}, "charges_of_unlike_sites_e": {"Cu1": -0.21, "Cu2": -0.2, "Cu3": -0.56, "Ge1": -0.48, "Ge2": -0.73}, "mean_basin_volumes_Å3": {"Y": 15.6, "Cu": 15.0, "Zn": 15.0, "Ge": 19.7}}, "ground_state": {"method": "r²SCAN", "program": "our DFT code", "energy_above_hull_meV_per_atom": 18, "magnetic_order": "none"}, "run_times": {"this_property": ["Our DFT code, r²SCAN single point with Bader charges (10 atoms, 576 k-points): 58 s on 4 vCPUs (AMD EPYC)."]}}